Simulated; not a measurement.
{"material": "amorphous SmTaO₄ on GaN", "family": "amorphous insulators on GaN and silicon carbide", "design": {"channel": "GaN", "host": "Ta", "guest": "Sm", "share": 0.5, "nitrogen": 0}, "what": "one periodic stack of amorphous SmTaO₄ and GaN(0001), with two interfaces", "formula": "Ga120Sm17Ta17H18N120O77", "method": "Quenched from the melt with the learned potential PET-MAD, and partly relaxed in r²SCAN (our DFT code) with the channel's inner planes held. The barriers use this stack's line-up, HSE06 edges for the channel, and dielectric-dependent PBE0 edges for the vibrating glass. The channel is two mirrored halves, whose backs are capped with hydrogen and face each other across a gap.", "check_against_measurements": {"summary": "Barriers for holes were compared with 18 photoemission values from three groups, mostly of simple oxides on GaN. A change of insulator within one group's values was 0.63 eV off, against 1.03 eV for predicting no change, but among the metal oxides alone it was hardly better than predicting no change. Barriers for electrons failed the same check (1.6 eV off, no better than no change), and oxynitrides, the interface's own dipole and the other properties are unchecked.", "properties": {"barrier for holes": {"bar": "missed, with an error in a change of 0.63 eV, where 0.5 was allowed and predicting no change gives 1.03", "least_change_taken_as_resolved": "0.65 eV"}}, "failed": {"barrier for electrons": "an error in a change of 1.63 eV, against a bar of 0.50 and 1.60 for predicting no change"}}, "caveats": ["The learned potential treated Sm as Y. DFT has Sm with its 4f shell in the core, so the edges leave out any 4f levels.", "The hybrid's gaps of these glasses can miss those of real films by about 2 eV either way. Silica's is 9.9 eV against a measured 8.9 (Afanas'ev and Stesmans, 2000), and MgO's barriers on GaN are 2.3 eV for holes and 0.1 for electrons, against a measured 1.2 and 2.8 (Supardan and colleagues, 2019)."], "caution": "Some of these results are doubtful; see the notes after them.", "against_photoemission": "This very pair wasn't compared. In the check's Ta₂O₅ on GaN, the insulator's conduction edge over the channel's valence edge is 0.78 eV above one group's measured value, and the barrier for holes is 0.44 eV above one group's measured value. This design may miss by another amount.", "quench_ps": 14.1, "barriers_ev": {"electrons": 1.89, "holes": 0.709}, "r2scan_gap_at_one_k_point_ev": 2.368, "largest_force_left_ev_angstrom": 0.098, "structure_from_learned_potential": {"lattice_angstrom": [[9.567, 5.524, 0.0], [-9.567, 5.524, 0.0], [0.0, 0.0, 45.214]], "sites_fractional": [["Ga", 0.9983, 0.502, 0.6202], ["Ga", 0.1692, 0.8303, 0.6215], ["Ga", 0.997, 0.9927, 0.619], ["Ga", 0.1613, 0.3245, 0.621], ["Ga", 0.326, 0.6553, 0.6217], ["Ga", 0.3281, 0.1619, 0.6186], ["Ga", 0.4946, 0.4928, 0.6196], ["Ga", 0.6624, 0.8251, 0.6213], ["Ga", 0.494, 0.9949, 0.6223], ["Ga", 0.6574, 0.3262, 0.6189], ["Ga", 0.8239, 0.6564, 0.6196], ["Ga", 0.8295, 0.1611, 0.6205], ["N", 0.1668, 0.6647, 0.6062], ["N", 0.3313, 0.9965, 0.6062], ["N", 0.1615, 0.161, 0.6052], ["N", 0.3279, 0.4914, 0.6062], ["N", 0.4949, 0.8266, 0.6085], ["N", 0.4943, 0.3284, 0.605], ["N", 0.6601, 0.661, 0.6057], ["N", 0.8283, 0.9926, 0.6068], ["N", 0.6603, 0.1595, 0.6066], ["N", 0.8259, 0.492, 0.6055], ["N", 0.9969, 0.8234, 0.6073], ["N", 0.9974, 0.3313, 0.6073], ["Ga", 0.1671, 0.6667, 0.5633], ["Ga", 0.3333, 0.9993, 0.5632], ["Ga", 0.1664, 0.1667, 0.5626], ["Ga", 0.3326, 0.4989, 0.5632], ["Ga", 0.4991, 0.8324, 0.5642], ["Ga", 0.4995, 0.3332, 0.5624], ["Ga", 0.6658, 0.6662, 0.5628], ["Ga", 0.8324, 0.9989, 0.5633], ["Ga", 0.6655, 0.1654, 0.5633], ["Ga", 0.8325, 0.499, 0.5628], ["Ga", 0.0002, 0.8318, 0.5635], ["Ga", 0.0001, 0.3333, 0.5637], ["N", 0.0, 0.5, 0.549], ["N", 0.1667, 0.8333, 0.549], ["N", 0.0, 0.0, 0.549], ["N", 0.1667, 0.3333, 0.549], ["N", 0.3333, 0.6667, 0.549], ["N", 0.3333, 0.1667, 0.549], ["N", 0.5, 0.5, 0.549], ["N", 0.6667, 0.8333, 0.549], ["N", 0.5, 0.0, 0.549], ["N", 0.6667, 0.3333, 0.549], ["N", 0.8333, 0.6667, 0.549], ["N", 0.8333, 0.1667, 0.549], ["Ga", 0.0, 0.5, 0.5057], ["Ga", 0.1667, 0.8333, 0.5057], ["Ga", 0.0, 0.0, 0.5057], ["Ga", 0.1667, 0.3333, 0.5057], ["Ga", 0.3333, 0.6667, 0.5057], ["Ga", 0.3333, 0.1667, 0.5057], ["Ga", 0.5, 0.5, 0.5057], ["Ga", 0.6667, 0.8333, 0.5057], ["Ga", 0.5, 0.0, 0.5057], ["Ga", 0.6667, 0.3333, 0.5057], ["Ga", 0.8333, 0.6667, 0.5057], ["Ga", 0.8333, 0.1667, 0.5057], ["N", 0.1667, 0.6667, 0.4915], ["N", 0.3333, 1.0, 0.4915], ["N", 0.1667, 0.1667, 0.4915], ["N", 0.3333, 0.5, 0.4915], ["N", 0.5, 0.8333, 0.4915], ["N", 0.5, 0.3333, 0.4915], ["N", 0.6667, 0.6667, 0.4915], ["N", 0.8333, 1.0, 0.4915], ["N", 0.6667, 0.1667, 0.4915], ["N", 0.8333, 0.5, 0.4915], ["N", 0.0, 0.8333, 0.4915], ["N", 1.0, 0.3333, 0.4915], ["Ga", 0.1667, 0.6667, 0.4482], ["Ga", 0.3333, 1.0, 0.4482], ["Ga", 0.1667, 0.1667, 0.4482], ["Ga", 0.3333, 0.5, 0.4482], ["Ga", 0.5, 0.8333, 0.4482], ["Ga", 0.5, 0.3333, 0.4482], ["Ga", 0.6667, 0.6667, 0.4482], ["Ga", 0.8333, 1.0, 0.4482], ["Ga", 0.6667, 0.1667, 0.4482], ["Ga", 0.8333, 0.5, 0.4482], ["Ga", 0.0, 0.8333, 0.4482], ["Ga", 1.0, 0.3333, 0.4482], ["N", 0.0, 0.5, 0.4341], ["N", 0.1667, 0.8333, 0.4341], ["N", 0.0, 0.0, 0.4341], ["N", 0.1667, 0.3333, 0.4341], ["N", 0.3333, 0.6667, 0.4341], ["N", 0.3333, 0.1667, 0.4341], ["N", 0.5, 0.5, 0.4341], ["N", 0.6667, 0.8333, 0.4341], ["N", 0.5, 0.0, 0.4341], ["N", 0.6667, 0.3333, 0.4341], ["N", 0.8333, 0.6667, 0.4341], ["N", 0.8333, 0.1667, 0.4341], ["Ga", 0.0, 0.5, 0.3908], ["Ga", 0.1667, 0.8333, 0.3908], ["Ga", 0.0, 0.0, 0.3908], ["Ga", 0.1667, 0.3333, 0.3908], ["Ga", 0.3333, 0.6667, 0.3908], ["Ga", 0.3333, 0.1667, 0.3908], ["Ga", 0.5, 0.5, 0.3908], ["Ga", 0.6667, 0.8333, 0.3908], ["Ga", 0.5, 0.0, 0.3908], ["Ga", 0.6667, 0.3333, 0.3908], ["Ga", 0.8333, 0.6667, 0.3908], ["Ga", 0.8333, 0.1667, 0.3908], ["N", 0.1667, 0.6667, 0.3766], ["N", 0.3333, 1.0, 0.3766], ["N", 0.1667, 0.1667, 0.3766], ["N", 0.3333, 0.5, 0.3766], ["N", 0.5, 0.8333, 0.3766], ["N", 0.5, 0.3333, 0.3766], ["N", 0.6667, 0.6667, 0.3766], ["N", 0.8333, 1.0, 0.3766], ["N", 0.6667, 0.1667, 0.3766], ["N", 0.8333, 0.5, 0.3766], ["N", 0.0, 0.8333, 0.3766], ["N", 1.0, 0.3333, 0.3766], ["H", 0.3333, 1.0, 0.3541], ["H", 0.1667, 0.1667, 0.3541], ["H", 0.3333, 0.5, 0.3541], ["H", 0.5, 0.8333, 0.3541], ["H", 0.6667, 0.6667, 0.3541], ["H", 0.6667, 0.1667, 0.3541], ["H", 0.8333, 0.5, 0.3541], ["H", 0.0, 0.8333, 0.3541], ["H", 1.0, 0.3333, 0.3541], ["Ga", 0.9921, 0.4921, 0.9985], ["Ga", 0.1662, 0.8354, 0.0026], ["Ga", 0.9987, 0.9988, 0.9986], ["Ga", 0.1723, 0.3422, 0.9995], ["Ga", 0.3377, 0.6772, 0.0021], ["Ga", 0.3346, 0.1668, 0.0077], ["Ga", 0.4996, 0.5022, 0.0016], ["Ga", 0.6708, 0.8343, 0.9986], ["Ga", 0.5098, 0.0142, 0.9986], ["Ga", 0.6733, 0.3485, 0.9992], ["Ga", 0.8422, 0.6709, 0.0005], ["Ga", 0.8375, 0.1681, 0.9978], ["N", 0.163, 0.6643, 0.0133], ["N", 0.3379, 0.0015, 0.0153], ["N", 0.167, 0.1694, 0.0124], ["N", 0.3352, 0.5074, 0.0152], ["N", 0.5074, 0.8442, 0.0134], ["N", 0.4988, 0.3352, 0.0153], ["N", 0.6706, 0.6674, 0.0137], ["N", 0.835, 0.0012, 0.0139], ["N", 0.6757, 0.179, 0.0127], ["N", 0.8375, 0.5059, 0.0156], ["N", 0.0027, 0.8392, 0.0155], ["N", 0.0031, 0.3308, 0.0141], ["Ga", 0.165, 0.6648, 0.0572], ["Ga", 0.3345, 0.9987, 0.0586], ["Ga", 0.1643, 0.1668, 0.0576], ["Ga", 0.3332, 0.5006, 0.0579], ["Ga", 0.5022, 0.8354, 0.057], ["Ga", 0.502, 0.3352, 0.0586], ["Ga", 0.668, 0.6676, 0.0571], ["Ga", 0.8334, 0.0004, 0.0568], ["Ga", 0.6689, 0.1689, 0.0564], ["Ga", 0.8342, 0.5009, 0.0577], ["Ga", 0.9995, 0.834, 0.058], ["Ga", 0.9997, 0.3326, 0.0569], ["N", 0.0, 0.5, 0.0716], ["N", 0.1667, 0.8333, 0.0716], ["N", 0.0, 0.0, 0.0716], ["N", 0.1667, 0.3333, 0.0716], ["N", 0.3333, 0.6667, 0.0716], ["N", 0.3333, 0.1667, 0.0716], ["N", 0.5, 0.5, 0.0716], ["N", 0.6667, 0.8333, 0.0716], ["N", 0.5, 0.0, 0.0716], ["N", 0.6667, 0.3333, 0.0716], ["N", 0.8333, 0.6667, 0.0716], ["N", 0.8333, 0.1667, 0.0716], ["Ga", 0.0, 0.5, 0.1149], ["Ga", 0.1667, 0.8333, 0.1149], ["Ga", 0.0, 0.0, 0.1149], ["Ga", 0.1667, 0.3333, 0.1149], ["Ga", 0.3333, 0.6667, 0.1149], ["Ga", 0.3333, 0.1667, 0.1149], ["Ga", 0.5, 0.5, 0.1149], ["Ga", 0.6667, 0.8333, 0.1149], ["Ga", 0.5, 0.0, 0.1149], ["Ga", 0.6667, 0.3333, 0.1149], ["Ga", 0.8333, 0.6667, 0.1149], ["Ga", 0.8333, 0.1667, 0.1149], ["N", 0.1667, 0.6667, 0.129], ["N", 0.3333, 1.0, 0.129], ["N", 0.1667, 0.1667, 0.129], ["N", 0.3333, 0.5, 0.129], ["N", 0.5, 0.8333, 0.129], ["N", 0.5, 0.3333, 0.129], ["N", 0.6667, 0.6667, 0.129], ["N", 0.8333, 1.0, 0.129], ["N", 0.6667, 0.1667, 0.129], ["N", 0.8333, 0.5, 0.129], ["N", 0.0, 0.8333, 0.129], ["N", 1.0, 0.3333, 0.129], ["Ga", 0.1667, 0.6667, 0.1723], ["Ga", 0.3333, 1.0, 0.1723], ["Ga", 0.1667, 0.1667, 0.1723], ["Ga", 0.3333, 0.5, 0.1723], ["Ga", 0.5, 0.8333, 0.1723], ["Ga", 0.5, 0.3333, 0.1723], ["Ga", 0.6667, 0.6667, 0.1723], ["Ga", 0.8333, 1.0, 0.1723], ["Ga", 0.6667, 0.1667, 0.1723], ["Ga", 0.8333, 0.5, 0.1723], ["Ga", 0.0, 0.8333, 0.1723], ["Ga", 1.0, 0.3333, 0.1723], ["N", 0.0, 0.5, 0.1865], ["N", 0.1667, 0.8333, 0.1865], ["N", 0.0, 0.0, 0.1865], ["N", 0.1667, 0.3333, 0.1865], ["N", 0.3333, 0.6667, 0.1865], ["N", 0.3333, 0.1667, 0.1865], ["N", 0.5, 0.5, 0.1865], ["N", 0.6667, 0.8333, 0.1865], ["N", 0.5, 0.0, 0.1865], ["N", 0.6667, 0.3333, 0.1865], ["N", 0.8333, 0.6667, 0.1865], ["N", 0.8333, 0.1667, 0.1865], ["Ga", 0.0, 0.5, 0.2298], ["Ga", 0.1667, 0.8333, 0.2298], ["Ga", 0.0, 0.0, 0.2298], ["Ga", 0.1667, 0.3333, 0.2298], ["Ga", 0.3333, 0.6667, 0.2298], ["Ga", 0.3333, 0.1667, 0.2298], ["Ga", 0.5, 0.5, 0.2298], ["Ga", 0.6667, 0.8333, 0.2298], ["Ga", 0.5, 0.0, 0.2298], ["Ga", 0.6667, 0.3333, 0.2298], ["Ga", 0.8333, 0.6667, 0.2298], ["Ga", 0.8333, 0.1667, 0.2298], ["N", 0.1667, 0.6667, 0.2439], ["N", 0.3333, 1.0, 0.2439], ["N", 0.1667, 0.1667, 0.2439], ["N", 0.3333, 0.5, 0.2439], ["N", 0.5, 0.8333, 0.2439], ["N", 0.5, 0.3333, 0.2439], ["N", 0.6667, 0.6667, 0.2439], ["N", 0.8333, 1.0, 0.2439], ["N", 0.6667, 0.1667, 0.2439], ["N", 0.8333, 0.5, 0.2439], ["N", 0.0, 0.8333, 0.2439], ["N", 1.0, 0.3333, 0.2439], ["H", 0.3333, 1.0, 0.2665], ["H", 0.1667, 0.1667, 0.2665], ["H", 0.3333, 0.5, 0.2665], ["H", 0.5, 0.8333, 0.2665], ["H", 0.6667, 0.6667, 0.2665], ["H", 0.6667, 0.1667, 0.2665], ["H", 0.8333, 0.5, 0.2665], ["H", 0.0, 0.8333, 0.2665], ["H", 1.0, 0.3333, 0.2665], ["Ta", 0.9395, 0.5678, 0.8123], ["Sm", 0.4664, 0.4334, 0.8672], ["O", 0.6567, 0.8014, 0.6634], ["O", 0.9611, 0.1273, 0.907], ["O", 0.4526, 0.0852, 0.9026], ["O", 0.3131, 0.3039, 0.7045], ["O", 0.2646, 0.4007, 0.8366], ["O", 0.4945, 0.4822, 0.6612], ["O", 0.1939, 0.3801, 0.9587], ["O", 0.9849, 0.7566, 0.7512], ["O", 0.1578, 0.3464, 0.7797], ["Sm", 0.3459, 0.8975, 0.9322], ["O", 0.7898, 0.2956, 0.8985], ["Ta", 0.6392, 0.6558, 0.8061], ["O", 0.0409, 0.3952, 0.8759], ["O", 0.2673, 0.2303, 0.8828], ["Sm", 0.0773, 0.2196, 0.8644], ["O", 0.3607, 0.2213, 0.7955], ["O", 0.5514, 0.9151, 0.847], ["O", 0.1458, 0.4384, 0.7147], ["O", 0.478, 0.5234, 0.9618], ["O", 0.7606, 0.8516, 0.8052], ["Ta", 0.1776, 0.1909, 0.793], ["O", 0.8074, 0.6234, 0.8029], ["O", 0.9911, 0.0865, 0.7143], ["O", 0.7533, 0.3606, 0.8271], ["O", 0.6898, 0.8792, 0.729], ["Sm", 0.7689, 0.5383, 0.749], ["O", 0.7602, 0.1954, 0.7194], ["O", 0.1737, 0.8654, 0.9627], ["Sm", 0.6742, 0.9918, 0.6919], ["O", 0.5089, 0.0558, 0.9593], ["O", 0.536, 0.9049, 0.7811], ["O", 0.5773, 0.6739, 0.8515], ["O", 0.1828, 0.9745, 0.9097], ["O", 0.4683, 0.9195, 0.7191], ["O", 0.4665, 0.6065, 0.7076], ["O", 0.3556, 0.707, 0.9601], ["O", 0.9281, 0.4193, 0.9622], ["Ta", 0.2845, 0.4684, 0.6892], ["Sm", 0.7202, 0.0249, 0.8121], ["O", 0.8097, 0.7251, 0.7118], ["O", 0.0776, 0.054, 0.7672], ["Ta", 0.1321, 0.1204, 0.6887], ["O", 0.1977, 0.8372, 0.6623], ["Sm", 0.3642, 0.882, 0.8146], ["O", 0.2453, 0.646, 0.7724], ["O", 0.2933, 0.5957, 0.6607], ["O", 0.992, 0.981, 0.9574], ["O", 0.5389, 0.1067, 0.808], ["Sm", 0.8764, 0.8924, 0.7482], ["Ta", 0.3408, 0.5528, 0.9389], ["O", 0.0795, 0.106, 0.8267], ["Ta", 0.5363, 0.7926, 0.8762], ["Sm", 0.823, 0.343, 0.6822], ["O", 0.4663, 0.2307, 0.852], ["Sm", 0.4877, 0.7355, 0.7507], ["O", 0.8033, 0.1646, 0.7757], ["O", 0.1658, 0.3012, 0.6623], ["O", 0.1064, 0.7355, 0.8056], ["O", 0.6531, 0.655, 0.7639], ["Ta", 0.3362, 0.9438, 0.6944], ["O", 0.8405, 0.1241, 0.9573], ["O", 0.3337, 0.1704, 0.6594], ["Sm", 0.6714, 0.5966, 0.935], ["O", 0.2001, 0.7681, 0.7172], ["Ta", 0.8599, 0.3404, 0.8599], ["O", 0.4643, 0.1489, 0.7097], ["O", 0.6105, 0.4628, 0.7088], ["O", 0.8553, 0.1775, 0.847], ["O", 0.9815, 0.5293, 0.6593], ["O", 0.8642, 0.8193, 0.9135], ["O", 0.4803, 0.9811, 0.6638], ["O", 0.377, 0.7806, 0.8959], ["Sm", 0.1564, 0.6331, 0.8776], ["O", 0.2966, 0.6706, 0.8378], ["O", 0.6017, 0.4292, 0.9031], ["O", 0.069, 0.7033, 0.9133], ["O", 0.47, 0.5955, 0.9063], ["O", 0.6239, 0.3252, 0.7704], ["Ta", 0.1533, 0.7549, 0.7596], ["O", 0.648, 0.4027, 0.9625], ["Ta", 0.6518, 0.6493, 0.6868], ["Ta", 0.4795, 0.2996, 0.6871], ["O", 0.7893, 0.6418, 0.66], ["O", 0.049, 0.4583, 0.8176], ["O", 0.1901, 0.5225, 0.9156], ["O", 0.6946, 0.8272, 0.9583], ["O", 0.6816, 0.9059, 0.9016], ["Ta", 0.0271, 0.826, 0.9323], ["O", 0.446, 0.6109, 0.7959], ["O", 0.0206, 0.9998, 0.6589], ["O", 0.9466, 0.556, 0.856], ["O", 0.8788, 0.6874, 0.9601], ["O", 0.895, 0.503, 0.716], ["Ta", 0.5522, 0.2834, 0.8097], ["O", 0.2932, 0.9269, 0.7694], ["O", 0.1915, 0.9982, 0.7046], ["O", 0.2635, 0.9377, 0.8517], ["O", 0.8144, 0.1584, 0.6605], ["Sm", 0.9944, 0.6951, 0.69], ["Ta", 0.2425, 0.5199, 0.8096], ["Sm", 0.5899, 0.1033, 0.7547], ["O", 0.9331, 0.4997, 0.7728], ["Sm", 0.9618, 0.3336, 0.7508], ["O", 0.5662, 0.4641, 0.8228], ["Ta", 0.8372, 0.9735, 0.9319], ["Sm", 0.9897, 0.3294, 0.9293], ["O", 0.629, 0.3147, 0.6603], ["Ta", 0.3198, 0.0871, 0.877], ["Sm", 0.6183, 0.2636, 0.927]]}, "structure_after_r2scan": {"lattice_angstrom": [[9.567, 5.524, 0.0], [-9.567, 5.524, 0.0], [0.0, 0.0, 45.214]], "sites_fractional": [["Ga", 0.0025, 0.505, 0.6201], ["Ga", 0.1727, 0.8319, 0.6212], ["Ga", 0.9988, 0.9942, 0.619], ["Ga", 0.1633, 0.3265, 0.6207], ["Ga", 0.3296, 0.6584, 0.621], ["Ga", 0.3289, 0.1627, 0.6181], ["Ga", 0.4956, 0.4933, 0.6189], ["Ga", 0.665, 0.8262, 0.6207], ["Ga", 0.4971, 0.997, 0.6216], ["Ga", 0.6564, 0.3255, 0.6168], ["Ga", 0.8274, 0.6567, 0.619], ["Ga", 0.8334, 0.1665, 0.6199], ["N", 0.1703, 0.6672, 0.6057], ["N", 0.3338, 0.9983, 0.6058], ["N", 0.1624, 0.1621, 0.605], ["N", 0.3296, 0.4931, 0.6058], ["N", 0.4981, 0.8287, 0.608], ["N", 0.4934, 0.3292, 0.6041], ["N", 0.6627, 0.6614, 0.6055], ["N", 0.8306, 0.9952, 0.6068], ["N", 0.6625, 0.1603, 0.6057], ["N", 0.8279, 0.4918, 0.6052], ["N", 0.9995, 0.825, 0.6072], ["N", 0.0015, 0.335, 0.6067], ["Ga", 0.1675, 0.6671, 0.5631], ["Ga", 0.3337, 0.9995, 0.563], ["Ga", 0.1663, 0.1669, 0.5626], ["Ga", 0.3325, 0.499, 0.5631], ["Ga", 0.4995, 0.8327, 0.564], ["Ga", 0.499, 0.3332, 0.5619], ["Ga", 0.666, 0.6662, 0.5628], ["Ga", 0.8327, 0.9993, 0.5634], ["Ga", 0.6658, 0.1651, 0.5629], ["Ga", 0.8331, 0.4991, 0.5626], ["Ga", 0.0006, 0.8321, 0.5635], ["Ga", 0.0008, 0.3341, 0.5635], ["N", 0.0, 0.5, 0.549], ["N", 0.1667, 0.8333, 0.549], ["N", 0.0, 0.0, 0.549], ["N", 0.1667, 0.3333, 0.549], ["N", 0.3333, 0.6667, 0.549], ["N", 0.3333, 0.1667, 0.549], ["N", 0.5, 0.5, 0.549], ["N", 0.6667, 0.8333, 0.549], ["N", 0.5, 0.0, 0.549], ["N", 0.6667, 0.3333, 0.549], ["N", 0.8333, 0.6667, 0.549], ["N", 0.8333, 0.1667, 0.549], ["Ga", 0.0, 0.5, 0.5057], ["Ga", 0.1667, 0.8333, 0.5057], ["Ga", 0.0, 0.0, 0.5057], ["Ga", 0.1667, 0.3333, 0.5057], ["Ga", 0.3333, 0.6667, 0.5057], ["Ga", 0.3333, 0.1667, 0.5057], ["Ga", 0.5, 0.5, 0.5057], ["Ga", 0.6667, 0.8333, 0.5057], ["Ga", 0.5, 0.0, 0.5057], ["Ga", 0.6667, 0.3333, 0.5057], ["Ga", 0.8333, 0.6667, 0.5057], ["Ga", 0.8333, 0.1667, 0.5057], ["N", 0.1667, 0.6667, 0.4915], ["N", 0.3333, 1.0, 0.4915], ["N", 0.1667, 0.1667, 0.4915], ["N", 0.3333, 0.5, 0.4915], ["N", 0.5, 0.8333, 0.4915], ["N", 0.5, 0.3333, 0.4915], ["N", 0.6667, 0.6667, 0.4915], ["N", 0.8333, 1.0, 0.4915], ["N", 0.6667, 0.1667, 0.4915], ["N", 0.8333, 0.5, 0.4915], ["N", 0.0, 0.8333, 0.4915], ["N", 1.0, 0.3333, 0.4915], ["Ga", 0.1667, 0.6667, 0.4482], ["Ga", 0.3333, 1.0, 0.4482], ["Ga", 0.1667, 0.1667, 0.4482], ["Ga", 0.3333, 0.5, 0.4482], ["Ga", 0.5, 0.8333, 0.4482], ["Ga", 0.5, 0.3333, 0.4482], ["Ga", 0.6667, 0.6667, 0.4482], ["Ga", 0.8333, 1.0, 0.4482], ["Ga", 0.6667, 0.1667, 0.4482], ["Ga", 0.8333, 0.5, 0.4482], ["Ga", 0.0, 0.8333, 0.4482], ["Ga", 1.0, 0.3333, 0.4482], ["N", 0.0, 0.5, 0.4341], ["N", 0.1667, 0.8333, 0.4341], ["N", 0.0, 0.0, 0.4341], ["N", 0.1667, 0.3333, 0.4341], ["N", 0.3333, 0.6667, 0.4341], ["N", 0.3333, 0.1667, 0.4341], ["N", 0.5, 0.5, 0.4341], ["N", 0.6667, 0.8333, 0.4341], ["N", 0.5, 0.0, 0.4341], ["N", 0.6667, 0.3333, 0.4341], ["N", 0.8333, 0.6667, 0.4341], ["N", 0.8333, 0.1667, 0.4341], ["Ga", 0.0, 0.5, 0.3908], ["Ga", 0.1667, 0.8333, 0.3908], ["Ga", 0.0, 0.0, 0.3908], ["Ga", 0.1667, 0.3333, 0.3908], ["Ga", 0.3333, 0.6667, 0.3908], ["Ga", 0.3333, 0.1667, 0.3908], ["Ga", 0.5, 0.5, 0.3908], ["Ga", 0.6667, 0.8333, 0.3908], ["Ga", 0.5, 0.0, 0.3908], ["Ga", 0.6667, 0.3333, 0.3908], ["Ga", 0.8333, 0.6667, 0.3908], ["Ga", 0.8333, 0.1667, 0.3908], ["N", 0.1667, 0.6667, 0.3766], ["N", 0.3333, 1.0, 0.3766], ["N", 0.1667, 0.1667, 0.3766], ["N", 0.3333, 0.5, 0.3766], ["N", 0.5, 0.8333, 0.3766], ["N", 0.5, 0.3333, 0.3766], ["N", 0.6667, 0.6667, 0.3766], ["N", 0.8333, 1.0, 0.3766], ["N", 0.6667, 0.1667, 0.3766], ["N", 0.8333, 0.5, 0.3766], ["N", 0.0, 0.8333, 0.3766], ["N", 1.0, 0.3333, 0.3766], ["H", 0.3333, 1.0, 0.3541], ["H", 0.1667, 0.1667, 0.3541], ["H", 0.3333, 0.5, 0.3541], ["H", 0.5, 0.8333, 0.3541], ["H", 0.6667, 0.6667, 0.3541], ["H", 0.6667, 0.1667, 0.3541], ["H", 0.8333, 0.5, 0.3541], ["H", 0.0, 0.8333, 0.3541], ["H", 1.0, 0.3333, 0.3541], ["Ga", 0.987, 0.4899, 0.9985], ["Ga", 0.165, 0.8359, 0.0033], ["Ga", 0.9988, 0.0013, 0.9989], ["Ga", 0.1747, 0.3449, 0.9994], ["Ga", 0.3385, 0.6775, 0.0023], ["Ga", 0.3346, 0.1659, 0.0074], ["Ga", 0.5015, 0.5018, 0.001], ["Ga", 0.6711, 0.8361, 0.9988], ["Ga", 0.5101, 0.0161, 0.0004], ["Ga", 0.6744, 0.3519, 0.0004], ["Ga", 0.8429, 0.6726, 0.0006], ["Ga", 0.836, 0.1704, 0.9975], ["N", 0.1619, 0.6635, 0.0129], ["N", 0.3371, 0.0012, 0.0163], ["N", 0.1681, 0.1715, 0.0125], ["N", 0.3371, 0.5088, 0.0154], ["N", 0.5078, 0.8451, 0.0139], ["N", 0.4971, 0.3347, 0.0159], ["N", 0.6708, 0.6688, 0.0137], ["N", 0.835, 0.0035, 0.014], ["N", 0.6769, 0.182, 0.0137], ["N", 0.8386, 0.5093, 0.0164], ["N", 0.0024, 0.8415, 0.016], ["N", 0.0041, 0.3321, 0.0138], ["Ga", 0.1646, 0.6644, 0.0569], ["Ga", 0.3343, 0.999, 0.059], ["Ga", 0.1645, 0.1671, 0.0574], ["Ga", 0.3335, 0.5006, 0.0578], ["Ga", 0.5023, 0.8354, 0.0572], ["Ga", 0.5013, 0.335, 0.0586], ["Ga", 0.6679, 0.6676, 0.0569], ["Ga", 0.8332, 0.0006, 0.0567], ["Ga", 0.6694, 0.1694, 0.0568], ["Ga", 0.8345, 0.5015, 0.0582], ["Ga", 0.9991, 0.8341, 0.0581], ["Ga", 0.9997, 0.3326, 0.0567], ["N", 0.0, 0.5, 0.0716], ["N", 0.1667, 0.8333, 0.0716], ["N", 0.0, 0.0, 0.0716], ["N", 0.1667, 0.3333, 0.0716], ["N", 0.3333, 0.6667, 0.0716], ["N", 0.3333, 0.1667, 0.0716], ["N", 0.5, 0.5, 0.0716], ["N", 0.6667, 0.8333, 0.0716], ["N", 0.5, 0.0, 0.0716], ["N", 0.6667, 0.3333, 0.0716], ["N", 0.8333, 0.6667, 0.0716], ["N", 0.8333, 0.1667, 0.0716], ["Ga", 0.0, 0.5, 0.1149], ["Ga", 0.1667, 0.8333, 0.1149], ["Ga", 0.0, 0.0, 0.1149], ["Ga", 0.1667, 0.3333, 0.1149], ["Ga", 0.3333, 0.6667, 0.1149], ["Ga", 0.3333, 0.1667, 0.1149], ["Ga", 0.5, 0.5, 0.1149], ["Ga", 0.6667, 0.8333, 0.1149], ["Ga", 0.5, 0.0, 0.1149], ["Ga", 0.6667, 0.3333, 0.1149], ["Ga", 0.8333, 0.6667, 0.1149], ["Ga", 0.8333, 0.1667, 0.1149], ["N", 0.1667, 0.6667, 0.129], ["N", 0.3333, 1.0, 0.129], ["N", 0.1667, 0.1667, 0.129], ["N", 0.3333, 0.5, 0.129], ["N", 0.5, 0.8333, 0.129], ["N", 0.5, 0.3333, 0.129], ["N", 0.6667, 0.6667, 0.129], ["N", 0.8333, 1.0, 0.129], ["N", 0.6667, 0.1667, 0.129], ["N", 0.8333, 0.5, 0.129], ["N", 0.0, 0.8333, 0.129], ["N", 1.0, 0.3333, 0.129], ["Ga", 0.1667, 0.6667, 0.1723], ["Ga", 0.3333, 1.0, 0.1723], ["Ga", 0.1667, 0.1667, 0.1723], ["Ga", 0.3333, 0.5, 0.1723], ["Ga", 0.5, 0.8333, 0.1723], ["Ga", 0.5, 0.3333, 0.1723], ["Ga", 0.6667, 0.6667, 0.1723], ["Ga", 0.8333, 1.0, 0.1723], ["Ga", 0.6667, 0.1667, 0.1723], ["Ga", 0.8333, 0.5, 0.1723], ["Ga", 0.0, 0.8333, 0.1723], ["Ga", 1.0, 0.3333, 0.1723], ["N", 0.0, 0.5, 0.1865], ["N", 0.1667, 0.8333, 0.1865], ["N", 0.0, 0.0, 0.1865], ["N", 0.1667, 0.3333, 0.1865], ["N", 0.3333, 0.6667, 0.1865], ["N", 0.3333, 0.1667, 0.1865], ["N", 0.5, 0.5, 0.1865], ["N", 0.6667, 0.8333, 0.1865], ["N", 0.5, 0.0, 0.1865], ["N", 0.6667, 0.3333, 0.1865], ["N", 0.8333, 0.6667, 0.1865], ["N", 0.8333, 0.1667, 0.1865], ["Ga", 0.0, 0.5, 0.2298], ["Ga", 0.1667, 0.8333, 0.2298], ["Ga", 0.0, 0.0, 0.2298], ["Ga", 0.1667, 0.3333, 0.2298], ["Ga", 0.3333, 0.6667, 0.2298], ["Ga", 0.3333, 0.1667, 0.2298], ["Ga", 0.5, 0.5, 0.2298], ["Ga", 0.6667, 0.8333, 0.2298], ["Ga", 0.5, 0.0, 0.2298], ["Ga", 0.6667, 0.3333, 0.2298], ["Ga", 0.8333, 0.6667, 0.2298], ["Ga", 0.8333, 0.1667, 0.2298], ["N", 0.1667, 0.6667, 0.2439], ["N", 0.3333, 1.0, 0.2439], ["N", 0.1667, 0.1667, 0.2439], ["N", 0.3333, 0.5, 0.2439], ["N", 0.5, 0.8333, 0.2439], ["N", 0.5, 0.3333, 0.2439], ["N", 0.6667, 0.6667, 0.2439], ["N", 0.8333, 1.0, 0.2439], ["N", 0.6667, 0.1667, 0.2439], ["N", 0.8333, 0.5, 0.2439], ["N", 0.0, 0.8333, 0.2439], ["N", 1.0, 0.3333, 0.2439], ["H", 0.3333, 1.0, 0.2665], ["H", 0.1667, 0.1667, 0.2665], ["H", 0.3333, 0.5, 0.2665], ["H", 0.5, 0.8333, 0.2665], ["H", 0.6667, 0.6667, 0.2665], ["H", 0.6667, 0.1667, 0.2665], ["H", 0.8333, 0.5, 0.2665], ["H", 0.0, 0.8333, 0.2665], ["H", 1.0, 0.3333, 0.2665], ["Ta", 0.9468, 0.5812, 0.8128], ["Sm", 0.4725, 0.4387, 0.8675], ["O", 0.6661, 0.801, 0.6624], ["O", 0.9588, 0.1308, 0.9074], ["O", 0.464, 0.0964, 0.9042], ["O", 0.3179, 0.3062, 0.7041], ["O", 0.265, 0.3975, 0.8345], ["O", 0.4914, 0.4794, 0.6604], ["O", 0.1928, 0.3865, 0.9588], ["O", 0.9979, 0.7689, 0.75], ["O", 0.1725, 0.3722, 0.779], ["Sm", 0.3494, 0.9022, 0.9334], ["O", 0.7946, 0.3078, 0.8988], ["Ta", 0.6475, 0.6637, 0.8062], ["O", 0.0434, 0.406, 0.8762], ["O", 0.2702, 0.2307, 0.8819], ["Sm", 0.0753, 0.2225, 0.8636], ["O", 0.3604, 0.2257, 0.799], ["O", 0.5664, 0.9335, 0.848], ["O", 0.1772, 0.4625, 0.7152], ["O", 0.4727, 0.5282, 0.962], ["O", 0.7804, 0.8578, 0.8026], ["Ta", 0.1852, 0.2125, 0.7925], ["O", 0.8147, 0.6345, 0.8019], ["O", 0.9909, 0.0978, 0.7123], ["O", 0.7602, 0.3727, 0.8262], ["O", 0.6992, 0.8977, 0.7317], ["Sm", 0.7731, 0.543, 0.7495], ["O", 0.7671, 0.2094, 0.7181], ["O", 0.1754, 0.8772, 0.9644], ["Sm", 0.694, 0.0032, 0.6913], ["O", 0.5105, 0.0667, 0.962], ["O", 0.5461, 0.9089, 0.7824], ["O", 0.5927, 0.6882, 0.8501], ["O", 0.1928, 0.9887, 0.912], ["O", 0.4772, 0.9242, 0.7177], ["O", 0.4834, 0.6094, 0.7062], ["O", 0.3595, 0.712, 0.9609], ["O", 0.8958, 0.4008, 0.9643], ["Ta", 0.3002, 0.4774, 0.6875], ["Sm", 0.7445, 0.0367, 0.8119], ["O", 0.8105, 0.7339, 0.7118], ["O", 0.1058, 0.0886, 0.7632], ["Ta", 0.1345, 0.124, 0.6883], ["O", 0.2103, 0.8445, 0.6616], ["Sm", 0.3762, 0.893, 0.8154], ["O", 0.2559, 0.6651, 0.775], ["O", 0.3083, 0.608, 0.6602], ["O", 0.9913, 0.9887, 0.9579], ["O", 0.5549, 0.1179, 0.8077], ["Sm", 0.8855, 0.9074, 0.7515], ["Ta", 0.3407, 0.5591, 0.9384], ["O", 0.0495, 0.1162, 0.8208], ["Ta", 0.538, 0.7986, 0.8748], ["Sm", 0.8163, 0.3604, 0.6809], ["O", 0.4745, 0.2311, 0.8525], ["Sm", 0.4888, 0.7365, 0.75], ["O", 0.8191, 0.1712, 0.7737], ["O", 0.1719, 0.3071, 0.662], ["O", 0.1116, 0.7526, 0.8053], ["O", 0.6523, 0.6578, 0.7636], ["Ta", 0.3478, 0.9514, 0.6936], ["O", 0.832, 0.1234, 0.9573], ["O", 0.3295, 0.1696, 0.6587], ["Sm", 0.675, 0.6083, 0.9352], ["O", 0.215, 0.7787, 0.7179], ["Ta", 0.8618, 0.3551, 0.8606], ["O", 0.4668, 0.1514, 0.7084], ["O", 0.6279, 0.4606, 0.7057], ["O", 0.855, 0.1917, 0.8484], ["O", 0.9944, 0.5443, 0.6587], ["O", 0.8708, 0.8294, 0.9138], ["O", 0.4905, 0.9899, 0.6628], ["O", 0.3854, 0.7887, 0.8961], ["Sm", 0.1617, 0.6496, 0.8757], ["O", 0.3292, 0.6824, 0.84], ["O", 0.6058, 0.4317, 0.9042], ["O", 0.0751, 0.7167, 0.9143], ["O", 0.4665, 0.5974, 0.9054], ["O", 0.6188, 0.3284, 0.7702], ["Ta", 0.1675, 0.7731, 0.7599], ["O", 0.6452, 0.4214, 0.9658], ["Ta", 0.6609, 0.6492, 0.6855], ["Ta", 0.4783, 0.3005, 0.6857], ["O", 0.7937, 0.6358, 0.6593], ["O", 0.0698, 0.4903, 0.8214], ["O", 0.189, 0.5389, 0.9169], ["O", 0.6924, 0.8299, 0.9585], ["O", 0.6818, 0.9048, 0.9017], ["Ta", 0.0328, 0.8382, 0.9334], ["O", 0.4523, 0.6147, 0.7963], ["O", 0.0208, 0.9998, 0.6589], ["O", 0.9408, 0.5688, 0.8566], ["O", 0.8872, 0.6955, 0.9608], ["O", 0.9188, 0.514, 0.7176], ["Ta", 0.5571, 0.2886, 0.8101], ["O", 0.3099, 0.9453, 0.7684], ["O", 0.1914, 0.9984, 0.7036], ["O", 0.2654, 0.9324, 0.856], ["O", 0.8291, 0.1804, 0.6595], ["Sm", 0.0088, 0.7162, 0.6912], ["Ta", 0.2554, 0.5329, 0.81], ["Sm", 0.5953, 0.1071, 0.7546], ["O", 0.9368, 0.5026, 0.775], ["Sm", 0.9736, 0.3496, 0.7469], ["O", 0.5762, 0.4722, 0.8222], ["Ta", 0.8346, 0.9771, 0.932], ["Sm", 0.9901, 0.3363, 0.9292], ["O", 0.6153, 0.3085, 0.6571], ["Ta", 0.3298, 0.0927, 0.8787], ["Sm", 0.6319, 0.2729, 0.9315]]}, "definitions": "The barrier for holes is the channel's valence edge less the insulator's, and that for electrons is the insulator's conduction edge less the channel's. By our own rule, the glass's valence edge passes over one filled level for every 20 anions, which in oxides usually puts it 0.2 to 0.7 eV under the highest, and with nitrogen can put it further. Its conduction edge passes over up to as many empty levels that are spread over fewer than ten atoms.", "notes_on_the_results": {"known_limit": "Against 12 measured cases on GaN and SiC, ten of this method's conduction edges were within about 0.8 eV, as often high as low. MgO's was about 3 eV too low, and that of an oxide of Al and Ti 1.5 eV too high. So a change in the barrier for electrons between insulators was no better than predicting none. Where our DFT code holds a lanthanide's 4f shell in the core, it uses pslibrary's PAW files with an added f projector. That projector was set by agreement with VASP, so a repeat in VASP isn't wholly independent. "}, "run_times": ["r²SCAN and HSE06 on the channel's crystal in our DFT code (4 atoms): 11 s on 16 vCPUs (Intel Xeon).", "melt, quench and vibrations of the glass with PET-MAD, 6 runs (96 atoms): 1,898 to 2,671 s each on 4 vCPUs (AMD EPYC, Intel Xeon).", "r²SCAN relaxation of the glass in our DFT code, 6 runs (96 atoms): 141 to 667 s each on 16 vCPUs (AMD EPYC, Intel Xeon).", "levels of the glass in our DFT code, once with HSE06 and twice with dielectric-dependent PBE0, 6 runs (96 atoms): 195 to 432 s each on 16 vCPUs (AMD EPYC, Intel Xeon).", "melt and quench of the insulator on the channel with PET-MAD, 10 runs (279 atoms): 646 to 1,479 s each on 16 vCPUs (AMD EPYC, Intel Xeon).", "r²SCAN relaxation of the stack in our DFT code, 10 runs (369 atoms): 610 to 1,834 s each on 16 vCPUs (AMD EPYC, Intel Xeon)."]}